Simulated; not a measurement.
{"formula": "Ba3Sn2As4", "space_group": "C2/c", "property": "band gap", "method": {"name": "HSE06, without phonons or spin–orbit coupling, but for the values that name the coupling", "program": "dft", "known_error": "In our tests on 150 semiconductors to which it gave 1 to 4 eV, HSE06 missed the measured gap by 0.3 eV on average, and was up to about 1 eV too narrow in ionic ones."}, "notes": ["HSE06's band edges were sought on its k-mesh, at points where the ground state's bands lie at or near their edges, and where its own levels pointed to a narrower gap. So a place that symmetry doesn't fix is usually taken from those bands, and is only rough.", "The change that spin–orbit coupling makes to the gap is from HSE06 made self-consistent with it.", "Coordinates of k are in the reciprocal axes of the conventional cell."], "structure": {"cell": {"a": 10.062, "b": 17.969, "c": 7.806, "beta": 121.5}, "sites": [["Ba", "4e", 0, 0.0607, 0.25], ["Ba", "4e", 0, 0.5631, 0.25], ["Ba", "4e", 0, 0.8128, 0.25], ["Sn", "8f", 0.1616, 0.3242, 0.3454], ["As", "8f", 0.2423, 0.0599, 0.7507], ["As", "8f", 0.2449, 0.1937, 0.2651]], "relaxed_in": "r²SCAN+rVV10", "starting_structure": "a calculated one from the Open Quantum Materials Database"}, "values": {"band_gap_eV": 1.05, "gap_type": "indirect", "valence_top_at": "near k = (0.37, 0, −0.43)", "conduction_bottom_at": "Γ", "least_direct_gap_eV": 1.11, "least_direct_gap_at": "Γ", "band_gap_with_spin_orbit_eV": 1.04, "least_direct_gap_with_spin_orbit_eV": 1.08}, "ground_state": {"method": "r²SCAN+rVV10", "program": "dft", "energy_above_hull_meV_per_atom": 22, "band_gap_eV": 0.76, "band_gap_with_spin_orbit_eV": 0.76, "magnetic_order": "none"}, "notes_on_the_results": {"notes": ["The remaining notes are on the crystal's structure and ground state.", "The crystal lies 22 meV per atom above another structure of this formula, a measured one (COD 7223828) in space group P2_1/c."]}, "run_times": {"this_property": ["HSE06 single point with band energies (18 atoms, 24 k-points, bands at 5 k-points): 61 s on 32 vCPUs (Intel Xeon).", "HSE06 single point with band energies (18 atoms, 6 k-points, bands at 1 k-point): 14 s on 16 vCPUs (AMD EPYC).", "HSE06+SOC single point with band energies (18 atoms, 6 k-points, bands at 1 k-point): 64 s on 32 vCPUs (AMD EPYC).", "Together these used 70 vCPU-minutes."]}}